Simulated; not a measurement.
{"molecule": "Mg(OMe)2", "what": "The cross section and rate for the ionisation of dimethoxomagnesium by electrons, with its polarisability, in the gas", "formula": "C2H6MgO2", "ligands": {"OMe": "methoxo"}, "about": "Each species is calculated as one molecule in vacuum, in its lowest form found. Molecules are chosen to fill series, and some have never been made.", "series": ["The ions of M(OMe)2, in the gas", "The ions of Mg(OMe)X, in the gas", "The ions of MgX2, in the gas", "The ions of MgH₂₋ₙ(OMe)ₙ, in the gas", "The ions of MgCl₂₋ₙ(OMe)ₙ, in the gas", "The ions of Mg(OH)₂₋ₙ(OMe)ₙ, in the gas"], "method": {"structure": "The lowest form found of the neutral, a singlet, from starts that the learned potential OrbMol-v2 proposed. It was relaxed in ωB97X-D3(BJ), in PySCF.", "cross_section": "The binary-encounter-Bethe (BEB) model of Kim and Rudd (Phys. Rev. A 50, 3954), a formula with no fitted constant, on the binding and kinetic energies of Hartree–Fock orbitals from PySCF 2.15.1. Those are in def2-TZVP. The level with the largest share (99%) of the orbital that ωB97X-D3(BJ)'s ion lacks is moved to ωB97M-V's vertical ionisation energy, as is any that lies above that, and the others keep Hartree–Fock's energies, which are often too deep. The rates depend strongly on those levels, so they're rougher than the peak. It's the total over all the ions that a collision gives, but leaves out excitation followed by autoionisation. Orbitals of like energies are listed together. Atoms beyond Ne have that basis uncontracted, and SBKJC core potentials, after Huo and Kim (Chem. Phys. Lett. 319, 576). Ionisation from those cores is left out.", "on_G₀W₀'s_levels": "The same sum, on ωB97X-D3(BJ)'s orbitals in that basis, with their binding energies from PySCF's G₀W₀ (density-fitted, by analytic continuation), and with no level moved. Each estimates a band of the photoelectron spectrum, without spin–orbit coupling, though beyond about 20 eV a real band often breaks up into satellites. Levels that DFT puts deeper than 40 eV only keep DFT's energies, and are marked so. A level's make-up is Löwdin's, in the free atoms' orbitals.", "dipole_and_polarisability": "ωB97M-V without its VV10 term, in PySCF, with all electrons in x2c-TZVPPall and diffuse functions. The polarisability is the electronic part alone, from the dipole in small static fields."}, "checks_against_measurements": ["On 13 measured peak cross sections of main-group molecules (etchants, CO2 and halides of Si, Ga, Ge and Sn), BEB on Hartree–Fock's levels is off by a mean of 1.54 Å² (20.6%), and it misses the limits that were set beforehand (20% in values, 50% in their differences, and 85% of those with the right sign). Its mean signed error is -9.8%, and its largest is 3.71 Å². Its differences between related molecules are 38% off, and 10 of the 11 that are clearly not zero have the right sign. On those 13, BEB on G₀W₀'s levels is off by 22.7%, and misses the limits too. On 7 more (alcohols, oxides of nitrogen and C2H2), which are too few to judge, the two are off by 12.5% and 20.6%, or 16.1% and 19.5% with a rough value for SiMe4.", "The rates, and the cross sections away from the peak, aren't checked.", "On 240 measured photoelectron bands up to 20 eV, of 50 small closed-shell molecules with no metal (matched in order), G₀W₀ is off by a mean of 0.24 eV (1.6%) and at most 1.0 eV, which passes the limit of 3% that was set beforehand. On 58 measured first bands of closed shells, many with heavy atoms, G₀W₀ is off by a mean of 0.15 eV (1.3%) and at most 0.5 eV, which passes the limit of 3% that was set beforehand. Radicals' aren't checked.", "On 16 measured polarisabilities (of hydrides, halides, three metallocenes and OsO4), ωB97M-V is off by a mean of 0.31 Å³ (3.6%), which passes the limit of 6% that was set beforehand, as do its trends. It had no case like this one, so this counts as unchecked."], "vertical_ionisation_energy_eV": {"ωB97M-V": 9.53, "PBE0-D3(BJ)": 8.92, "r²SCAN-D4": 8.54, "B2GP-PLYP-D3(BJ)": 9.41, "CCSD(T)": 9.78}, "Hartree–Fock_orbitals_[binding_eV,kinetic_eV,electrons]": [[10.9, 51.5, 4, "moved to the ionisation energy"], [11.0, 49.8, 4], [15.7, 51.1, 2], [15.9, 32.8, 8], [16.2, 48.4, 2], [23.9, 42.2, 4], [34.6, 69.7, 4], [306.1, 436.0, 4], [557.5, 794.4, 4]], "BEB_cross_section_Å²": {"10 eV": 0.0995, "12 eV": 0.704, "15 eV": 1.81, "20 eV": 4.19, "30 eV": 7.8, "50 eV": 10.9, "70 eV": 11.7, "100 eV": 11.6, "200 eV": 9.36, "500 eV": 5.58, "1000 eV": 3.4}, "its_peak": {"eV": 78, "Å²": 11.8}, "BEB_rate_coefficient_for_Maxwellian_electrons_m³_per_s": {"kT = 2 eV": {"value": 3.4e-16, "with_the_methods'_highest_and_lowest_ionisation_energies": [3e-16, 5.5e-16]}, "kT = 3 eV": {"value": 2.5e-15, "with_the_methods'_highest_and_lowest_ionisation_energies": [2.4e-15, 3.5e-15]}, "kT = 5 eV": {"value": 1.6e-14, "with_the_methods'_highest_and_lowest_ionisation_energies": [1.5e-14, 1.9e-14]}, "kT = 10 eV": {"value": 8e-14, "with_the_methods'_highest_and_lowest_ionisation_energies": [7.8e-14, 8.9e-14]}}, "on_G₀W₀'s_levels": {"G₀W₀_levels_[binding_eV,kinetic_eV,electrons,make-up]": [[10.0, 52.9, 8, "76% O 2p"], [14.7, 53.0, 2, "64% O 2p"], [14.9, 31.6, 8, "51% C 2p, 26% H 1s"], [15.2, 49.3, 2, "58% O 2p, 21% C 2p"], [21.5, 44.2, 4, "34% C 2s, 31% H 1s"], [29.6, 69.7, 4, "67% O 2s"], [280.0, 435.6, 4, "99% C 1s", "DFT's"], [521.3, 793.8, 4, "100% O 1s", "DFT's"]], "BEB_cross_section_Å²": {"10 eV": 0.02, "12 eV": 0.797, "15 eV": 1.95, "20 eV": 4.76, "30 eV": 8.67, "50 eV": 12.0, "70 eV": 12.7, "100 eV": 12.5, "200 eV": 10.1, "500 eV": 5.98, "1000 eV": 3.64}, "its_peak": {"eV": 76, "Å²": 12.8}, "BEB_rate_coefficient_for_Maxwellian_electrons_m³_per_s": {"kT = 2 eV": 3.7e-16, "kT = 3 eV": 2.8e-15, "kT = 5 eV": 1.8e-14, "kT = 10 eV": 8.9e-14}, "agreement": "Its first level, at 9.89 eV, is 4% above ωB97M-V's vertical ionisation energy. Its peak is 9% above that on Hartree–Fock's levels, and its rate at kT = 3 eV is 12% above theirs."}, "in_ωB97M-V": {"dipole_moment_D": 0.0, "mean_polarisability_Å³": 8.22}, "atoms_in_ωB97X-D3(BJ)_Å": "Mg 0.000 0.000 0.000; C 2.360 -1.821 -1.006; O 1.326 -1.013 -0.562; H 2.234 -2.091 -2.064; H 3.333 -1.318 -0.908; H 2.415 -2.757 -0.432; C -2.361 1.821 1.004; O -1.326 1.013 0.562; H -2.096 2.885 0.941; H -3.271 1.672 0.405; H -2.618 1.607 2.051", "run_times": ["ωB97X-D3(BJ) relaxations of a neutral species, with its vibrations, and its single points in four functionals and with spin–orbit coupling, and its ions at that structure, its Hartree–Fock orbitals and its dipole in small fields, in PySCF (11 atoms): 350 s on 4 vCPUs (AMD EPYC).", "ωB97X-D3(BJ) single points of a neutral and its cation, with the neutral's Hartree–Fock orbitals and G0W0 levels, in PySCF (11 atoms): 33 s on 4 vCPUs (AMD EPYC)."]}